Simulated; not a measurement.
{"formula": "ErVO4", "space_group": "I4_1/amd", "property": "electronic permittivity and Born charges", "method": {"name": "HSE06 perturbation theory, with the ions held, on the structure from r²SCAN", "program": "our DFT code", "known_error": "In our tests of HSE06 on 19 crystals without moments, the electronic permittivity was typically 2% from the measured one, and at worst 35% too low, but no tested crystal had 4f in the core."}, "notes": ["The indices and the reflectance, at normal incidence, hold well below the gap and above the vibrations, and the polarisability is by Clausius and Mossotti's relation. A single permittivity is a mean over directions, and the single index and the reflectance follow from the mean electronic permittivity. The principal indices are listed lowest first, and the birefringence is their spread.", "Tensors have x along a and y in the plane of a and b, and a Born tensor is that of the atom at its site's listed position, with a row for each direction of the field.", "The structure's stability wasn't tested in HSE06.", "The remaining notes are on the crystal's structure and ground state.", "Er is calculated as trivalent, with its 4f electrons held in the core, so their moment and levels are left out. Its PAW file is pslibrary's, regenerated with an added f projector that was set by agreement with VASP.", "The gap in r²SCAN is usually too narrow, but the 4f levels that are left out, above all Pr's and Tb's, can really lie inside a wide gap, and make the real one narrower still."], "values": {"electronic_permittivity": 3.81, "refractive_index": 1.95, "principal_refractive_indices": [1.893, 1.893, 2.068], "birefringence": 0.176, "reflectance_below_the_gap": 0.104, "electronic_polarisability_Å3_per_formula_unit": 8.98, "electronic_permittivity_tensor": [[3.58, 0, 0], [0, 3.58, 0], [0, 0, 4.28]], "born_charges_e": [{"site": "Er", "mean": 4.36, "tensor": [[4.15, 0, 0], [0, 4.15, 0], [0, 0, 4.79]]}, {"site": "V", "mean": 3.98, "tensor": [[3.53, 0, 0], [0, 3.53, 0], [0, 0, 4.87]]}, {"site": "O", "mean": -2.08, "tensor": [[-0.83, 0, 0], [0, -3.01, -1.2], [0, -1.18, -2.42]]}]}, "structure": {"origin_choice": 2, "cell": {"a": 7.06, "c": 6.233}, "sites": [["Er", "4a", 0, 0.75, 0.125], ["V", "4b", 0, 0.25, 0.375], ["O", "16h", 0, 0.0646, 0.1996]], "relaxed_in": "r²SCAN", "starting_structure": "a measured one from the Crystallography Open Database"}, "ground_state": {"method": "r²SCAN", "program": "our DFT code", "energy_above_hull_meV_per_atom": 0, "magnetic_order_without_4f_moments": "none"}, "run_times": {"this_property": ["Our DFT code, HSE06 single point (12 atoms, 3×3×3 k-mesh): 20 s on 16 vCPUs (AMD EPYC).", "Our DFT code, HSE06 DFPT permittivity and Born charges with their ground state (12 atoms, 3×3×3 k-mesh): 1.7 min on 16 vCPUs (AMD EPYC).", "Together these used 32 vCPU-minutes."]}}